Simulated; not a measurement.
{"formula": "W10Si3B3", "space_group": "Fmm2", "property": "Bader charges", "method": {"name": "r²SCAN, with Bader's analysis of the density", "program": "our DFT code", "known_error": "In our tests on over 100 crystals, our DFT code's and VASP's mean charges of an element differed by 0.01 e in the median, and by about 0.3 e at most, in perchlorates, where our DFT code's match a calculation with all the electrons."}, "notes": ["Sites are numbered by element in the order of the structure's list, and are given only where an element's atoms differ by 0.05 e or more.", "A Bader charge is not an oxidation state: in a salt it's usually smaller, and in an alloy it also counts how the atoms share the space.", "Our own script averages the atoms' charges, and gives any maximum of the density on a bond between two like atoms of a non-metal or metalloid to those atoms.", "Electrons between the atoms, as in an electride, count as an atom's unless the density has a maximum there.", "The values leave out spin–orbit coupling."], "values": {"mean_charges_e": {"W": 0.48, "Si": -0.61, "B": -1.01}, "charges_of_unlike_sites_e": {"W1": 0.58, "W2": 0.46, "W3": 0.48, "W4": 0.45, "Si1": -0.47, "Si2": -0.68}, "mean_basin_volumes_Å3": {"W": 14.3, "Si": 13.0, "B": 9.0}}, "structure": {"cell": {"a": 8.618, "b": 11.075, "c": 8.774}, "sites": [["W", "8c", 0, 0.1411, 0], ["W", "8c", 0, 0.1449, 0.3076], ["W", "8d", 0.243, 0, 0.9073], ["W", "16e", 0.1713, 0.1424, 0.6659], ["Si", "4a", 0, 0, 0.5312], ["Si", "8b", 0.25, 0.25, 0.4142], ["B", "4a", 0, 0, 0.7907], ["B", "8d", 0.1239, 0, 0.1578]], "relaxed_in": "r²SCAN", "starting_structure": "a calculated one from the Alexandria database"}, "ground_state": {"method": "r²SCAN", "program": "our DFT code", "energy_above_hull_meV_per_atom": 64, "magnetic_order": "none"}, "run_times": {"this_property": ["Our DFT code, r²SCAN single point with Bader charges (16 atoms, 432 k-points): 24 s on 16 vCPUs (AMD EPYC)."]}}